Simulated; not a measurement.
{"material": "amorphous Al₂SiO₅", "defect": "Cu in place of Al", "method": "These results are calculated by density functional theory, in the hybrid HSE06 unless a key names another functional. The film is modelled by 6 periodic cells, with no surface, which were chosen from 8 for a low energy, a wide gap and few dangling bonds. First the learned potential PET-MAD-S 1.6 quenched them from the melt at about 70 K/ps, with springs to keep hot anions from pairing. r²SCAN then aged each by keeping whichever of over 100 local disturbances lowered it, and r²SCAN+rVV10 relaxed it to zero stress. Plain r²SCAN then relaxed its atoms once more. Each site is a random Al atom of a cell. The film only relaxes about the defect, and isn't melted or annealed with it, so an impurity that was there during growth may be bonded otherwise. Our plane-wave PAW DFT code relaxed each charge at fixed volume and spin, first in r²SCAN (500 eV) from distorted starts and from the neighbouring charges' structures, and then in HSE06 (450 eV) from the best of those, at the k-point (¼, ¼, ¼), with Γ too for the band edges. Spin–orbit coupling and zero-point motion are left out. Charged cells have Kumagai and Oba's correction, and vertical levels that of Gake et al., both in our own code, with the film's dielectric constants from perturbation theory in r²SCAN, at Γ in one to three of its cells. A carrier that is trapped away from the defect gets a point charge of its own, even in a neutral cell. Where such a neutral has one pair and no spin, the defect's point charge is shifted by the dipole of the ions' moves. With a distant carrier the correction is rough, and can be off by more than the error stated below.", "known_error": "In our tests, mostly on vacancies, H and main-group guests in oxides and nitrides, a site's thermodynamic level in HSE06 moved by 0.05 eV in VASP at the same structures (root mean square), by 0.2 in a cell four times as large, and by 0.2 with 60% more starts, which moved a mean of six sites by 0.1. Most hardly moved, and a few by 1 eV or more. Those starts moved HSE06's vertical levels by 0.4 eV, and formation energies in both HSE06 and r²SCAN by 0.2, apart from two sites in Si₃N₄. Where we compared them, HSE06's gaps of such cells lay from about 1.5 eV under measured ones (SiO₂ and AlN) to about 1 over (Nb₂O₅), so whether a level near an edge is in a real film's gap isn't settled.", "check_against_measurements": "In HSE06, eleven vertical levels in amorphous oxides were 0.9 eV from measured absorption, photoemission and detrapping energies (root mean square), which misses our bar of 0.6, though an absorption also has the attraction that these leave out. The error in a change was 1.2 eV, against 2.1 for predicting none. HSE06's thermodynamic levels in two silicate glasses failed against redox potentials in melts: under 80% of pairs were in order, and changes were worse than predicting none. A melt compensates each charge and these cells don't, and the errors follow the defect's charge, by about 1 eV for each unit.", "warnings": ["Some of these results are doubtful; see the notes after them."], "definitions": "A level is the Fermi level at which two relaxed charges are equal in energy, whatever barrier lies between them. A vertical level keeps the atoms of its first charge, and has no attraction between electron and hole. Each method's edges are its own highest filled and lowest empty levels of the same cell with nothing added. They can be tail states, and they and the film's own traps can lie on the miscoordinated atoms that a fast quench leaves. U is the level at which a charge gains an electron less that at which it loses one. It is given only at sites where every carrier is on or beside the defect, and the spin on the Cu changes in both steps with no bond between anions made or broken, so its mean needn't be the difference of the mean levels. A carrier counts as spread if under about half of it lies in a sphere of 15 atoms' volume. So small a cell can't hold a shallow, hydrogen-like state. A state with no unpaired electron is spin-restricted. Some vertical levels' final states were also tried with two unpaired electrons, of parallel or opposed spins, and the lowest that is on or beside the defect counts. Each method has its own state of each charge, which is the lowest that it found before any correction, except that one with a spread carrier has to be 0.7 eV lower to count, and one with a carrier trapped elsewhere 0.5 eV. Charges that weren't tried can be lower, as the film itself can trap further carriers. A bond is any contact within 0.45 Å of the covalent radii's sum that no third atom bridges at over 80°. But two cations, or two anions, that have two N or O neighbours in common count as bonded only if they share a filled orbital near the gap. Formation energies have the Fermi level at the method's own valence edge, and exchange atoms with fcc Cu and fcc Al. They leave out what the glass itself gained, where undoing the defect shows a gain. If the Cu held all the change, its formal valence would be the charge plus 3.", "charges_tried": ["+1", "0", "−1", "−2"], "sites": 6, "levels": [{"charges": "+1/0", "above_valence_edge_in_hse06_ev": null, "below_conduction_edge_in_hse06_ev": null, "above_valence_edge_by_site_in_hse06_ev": [0.36, null, 0.8, null, 0.58, null], "above_valence_edge_where_all_carriers_are_on_or_beside_the_defect_in_hse06_ev": null, "above_valence_edge_in_r2scan_ev": null, "notes_on_hse06": ["At 3 of the 6 sites there is no value, as at charge +1 two holes may do better in the bond that they make in the cell with nothing added, which the search didn't settle.", "At 2 of the 6 sites a carrier lies mainly on the film's atoms beyond the defect's first neighbours at charge +1, in a trap that the film has anyway or that the defect made.", "At 1 of the 6 sites the spin changes on the atoms beside the Cu, and hardly on the Cu itself."]}, {"charges": "0/−1", "above_valence_edge_in_hse06_ev": {"mean": 1.38, "standard_deviation": 0.41, "sites": 6}, "below_conduction_edge_in_hse06_ev": {"mean": 4.36, "standard_deviation": 0.39, "sites": 6}, "above_valence_edge_by_site_in_hse06_ev": [1.76, 1.86, 1.29, 0.96, 1.53, 0.86], "above_valence_edge_where_all_carriers_are_on_or_beside_the_defect_in_hse06_ev": {"mean": 1.46, "standard_deviation": 0.4, "sites": 5}, "above_valence_edge_in_r2scan_ev": {"mean": 0.94, "standard_deviation": 0.54, "sites": 6}, "notes_on_hse06": ["At 2 of the 6 sites the spin changes on the atoms beside the Cu, and hardly on the Cu itself.", "At 1 of the 6 sites a carrier lies mainly on the film's atoms beyond the defect's first neighbours at charge 0, in a trap that the film has anyway or that the defect made."]}, {"charges": "−1/−2", "above_valence_edge_in_hse06_ev": {"mean": 4.28, "standard_deviation": 0.54, "sites": 6}, "below_conduction_edge_in_hse06_ev": {"mean": 1.45, "standard_deviation": 0.51, "sites": 6}, "above_valence_edge_by_site_in_hse06_ev": [4.55, 5.09, 4.55, 3.84, 3.61, 4.06], "above_valence_edge_in_r2scan_ev": {"mean": 3.32, "standard_deviation": 0.51, "sites": 6}}], "vertical_levels": [{"from_charge": "+1", "to_charge": "0", "above_valence_edge_in_hse06_ev": null, "below_conduction_edge_in_hse06_ev": null, "above_valence_edge_by_site_in_hse06_ev": [null, null, null, null, 1.6, null], "notes_on_hse06": ["At 5 of the 6 sites there is no value, as a carrier lay away from the defect, the orbital nearest the gap wasn't the defect's, the changed state wasn't found on it, a calculation failed, or a relaxed state is in doubt. Any mean leaves such sites out."]}, {"from_charge": "0", "to_charge": "−1", "above_valence_edge_in_hse06_ev": {"mean": 2.95, "standard_deviation": 0.33, "sites": 5}, "below_conduction_edge_in_hse06_ev": {"mean": 2.78, "standard_deviation": 0.21, "sites": 5}, "above_valence_edge_by_site_in_hse06_ev": [3.05, 3.04, 3.34, null, 2.87, 2.44], "notes_on_hse06": ["At 1 of the 6 sites there is no value, as a carrier lay away from the defect, the orbital nearest the gap wasn't the defect's, the changed state wasn't found on it, or a calculation failed. Any mean leaves such sites out."]}, {"from_charge": "−1", "to_charge": "0", "above_valence_edge_in_hse06_ev": {"mean": 0.41, "standard_deviation": 0.21, "sites": 3}, "below_conduction_edge_in_hse06_ev": {"mean": 5.32, "standard_deviation": 0.17, "sites": 3}, "above_valence_edge_by_site_in_hse06_ev": [0.55, 0.53, null, null, 0.17, null], "notes_on_hse06": ["At 3 of the 6 sites there is no value, as a carrier lay away from the defect, the orbital nearest the gap wasn't the defect's, the changed state wasn't found on it, or a calculation failed. Any mean leaves such sites out."]}, {"from_charge": "−1", "to_charge": "−2", "above_valence_edge_in_hse06_ev": {"mean": 5.9, "standard_deviation": 0.64, "sites": 6}, "below_conduction_edge_in_hse06_ev": {"mean": -0.16, "standard_deviation": 0.62, "sites": 6}, "above_valence_edge_by_site_in_hse06_ev": [6.93, 6.35, 5.78, 5.18, 5.52, 5.63], "notes_on_hse06": ["At 3 of the 6 sites it lies within the conduction band."]}, {"from_charge": "−2", "to_charge": "−1", "above_valence_edge_in_hse06_ev": {"mean": 2.65, "standard_deviation": 0.56, "sites": 6}, "below_conduction_edge_in_hse06_ev": {"mean": 3.09, "standard_deviation": 0.51, "sites": 6}, "above_valence_edge_by_site_in_hse06_ev": [2.48, 3.5, 3.19, 2.25, 2.13, 2.37]}], "u_by_charge_in_hse06_ev": {"−1": {"mean": 2.69, "standard_deviation": 0.56, "sites": 3}}, "states_in_hse06": [{"charge": "+1", "sites_by_where_its_carriers_lie": null, "sites_where_it_is_the_lowest_of_the_charges_tried_somewhere_in_the_gap": 3, "sites_where_the_lowest_charge_is_unknown_as_one_has_no_energy": 3, "sites_by_unpaired_electrons": null, "sites_by_element_with_most_spin": null, "sites_with_a_new_bond_between_anions": null, "spin_on_the_added_Cu_where_the_state_has_unpaired_electrons": null, "bonds_of_the_added_Cu": null, "formation_energy_in_r2scan_ev": null}, {"charge": "0", "sites_by_where_its_carriers_lie": {"on or beside the defect": 5, "some trapped elsewhere in the film": 1}, "sites_where_it_is_the_lowest_of_the_charges_tried_somewhere_in_the_gap": 3, "sites_where_the_lowest_charge_is_unknown_as_one_has_no_energy": 3, "sites_by_unpaired_electrons": {"2": 4, "0": 2}, "sites_by_element_with_most_spin": {"Cu": 4}, "the_guests_spin_and_bonds_are_of": "the 5 of these sites with no carrier elsewhere", "spin_on_the_added_Cu_where_the_state_has_unpaired_electrons": {"mean": 0.89, "standard_deviation": 0.12, "sites": 3}, "bonds_of_the_added_Cu": {"O": {"mean_number": 4.0, "mean_length_angstrom": 1.87}}, "formation_energy_in_r2scan_ev": {"mean": 7.46, "standard_deviation": 0.36, "sites": 6}}, {"charge": "−1", "sites_by_where_its_carriers_lie": {"on or beside the defect": 6}, "sites_where_it_is_the_lowest_of_the_charges_tried_somewhere_in_the_gap": 3, "sites_where_the_lowest_charge_is_unknown_as_one_has_no_energy": 3, "sites_by_unpaired_electrons": {"1": 6}, "sites_by_element_with_most_spin": {"Cu": 6}, "spin_on_the_added_Cu_where_the_state_has_unpaired_electrons": {"mean": 0.78, "standard_deviation": 0.03, "sites": 6}, "bonds_of_the_added_Cu": {"O": {"mean_number": 3.8, "mean_length_angstrom": 1.95}}, "formation_energy_in_r2scan_ev": {"mean": 8.4, "standard_deviation": 0.68, "sites": 6}}, {"charge": "−2", "sites_by_where_its_carriers_lie": {"on or beside the defect": 6}, "sites_where_it_is_the_lowest_of_the_charges_tried_somewhere_in_the_gap": 3, "sites_where_the_lowest_charge_is_unknown_as_one_has_no_energy": 3, "sites_by_unpaired_electrons": {"0": 6}, "bonds_of_the_added_Cu": {"O": {"mean_number": 2.7, "mean_length_angstrom": 1.98}}, "formation_energy_in_r2scan_ev": {"mean": 11.72, "standard_deviation": 0.99, "sites": 6}}], "film": {"cells": 6, "atoms_in_a_cell": {"Al": 28, "O": 70, "Si": 14}, "atoms_of_all_its_cells_by_number_of_bonds_in_r2scan": {"Al": {"4": 94, "5": 68, "6": 6}, "O": {"2": 172, "3": 244, "4": 4}, "Si": {"4": 80, "5": 4}}, "density_in_r2scan_rvv10_g_per_cm3": 2.79, "static_dielectric_constant_in_r2scan": 6.5, "electronic_dielectric_constant_in_r2scan": 2.54, "gap_in_hse06_ev": 5.74, "gap_in_r2scan_ev": 4.6, "cells_found_to_trap_one_hole_stably_with_nothing_added_in_hse06": "6 of 6", "level_of_that_hole_above_valence_edge_in_hse06_ev": {"mean": 0.53, "standard_deviation": 0.25, "sites": 6}, "cells_found_to_trap_one_electron_stably_with_nothing_added_in_hse06": "3 of 6"}, "notes_on_the_results": {"warnings": ["HSE06 often shares a hole between two O in silica, as at five of our six sites of Al there, where spin resonance finds it on one."]}, "run_times": ["a batch of r²SCAN relaxations in our DFT code, 115 runs (112 atoms): 14 to 1,140 s each on 16 vCPUs (AMD EPYC, Intel Xeon).", "a batch of r²SCAN single points in our DFT code, 6 runs (112 atoms): 9 to 12 s each on 16 vCPUs (AMD EPYC).", "a batch of HSE06 relaxations in our DFT code, 44 runs (112 atoms): 53 to 3,283 s each on 16 vCPUs (AMD EPYC).", "a batch of HSE06 single points in our DFT code, 12 runs (112 atoms): 20 to 1,037 s each on 16 vCPUs (AMD EPYC).", "a further HSE06 single point in our DFT code, 4 runs (112 atoms): 236 to 842 s each on 8 vCPUs (Intel Xeon)."]}